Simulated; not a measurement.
{"formula": "MoC", "space_group": "P6_3/mmc", "property": "the elastic constants, and the bulk, shear and Young's moduli", "method": {"name": "small strains, starting from the crystal as relaxed in PBE", "program": "our DFT code", "run_in": "PBE", "as_run": ["Our DFT code strained the relaxed crystal, in PBE."], "in_general": "The cell is strained slightly along each independent direction, its atoms are relaxed, and the elastic constants are read from the stresses, in the ground state's own method and magnetic order. The moduli are Hill's means for a dense polycrystal at 0 K. They say how a perfect crystal gives at first, and nothing of when it yields or breaks. Our DFT code, VASP or ABINIT gives the forces and stresses, and our own scripts fit the constants to them. Outside our DFT code they also relax the atoms, and they correct VASP's stress for its cutoff."}, "notes": ["Our DFT code strained the relaxed crystal, in PBE."], "values": {"bulk_modulus_in_GPa": 335, "shear_modulus_in_GPa": 139, "Young's_modulus_in_GPa": 366}, "structure": {"cell": {"a": 3.01, "c": 10.709}, "sites": [["Mo", "4f", "1/3", "2/3", 0.6199], ["C", "2a", 0, 0, 0], ["C", "2c", "1/3", "2/3", 0.25]], "relaxed_in": "PBE", "starting_structure": "a calculated one from the Materials Project"}, "notes_on_the_results": {"notes": ["Elastic constants in GPa (atoms relaxed under strains of about 2%, x along a and y in the plane of a and b): C₁₁ = 512, C₁₂ = 158, C₁₃ = 308, C₃₃ = 475, C₄₄ = 165.", "A polycrystal, by Hill's mean: bulk modulus 335 GPa, shear modulus 139 GPa, Young's modulus 366 GPa, Poisson's ratio 0.32."]}, "run_times": {"this_calculation": ["Our DFT code, PBE relaxation in a fixed cell for the elastic constants, 4 runs (8 atoms, 3,388 k-points): from 5 s (3 steps) to 39 s (6 steps) on 16 vCPUs, summing to 84 s."]}}